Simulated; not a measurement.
{"formula": "CdBeS2", "space_group": "Pna2_1", "property": "point defect", "of": {"defect": "interstitial Be"}, "method": {"name": "r²SCAN supercell at one k-point, searched from several starting structures in PBEsol, corrected for its size, and set against HSE06's band edges", "program": "VASP 6.6.1, with our DFT code for the band edges and the permittivity, and pydefect 0.10.1 for the correction"}, "notes": ["Charges from +2 to −4 were calculated, in a supercell of 64 atoms whose images lie 11.8 Å apart. There, at one mean-value k-point, away from Γ, VASP relaxed 15 defect structures with PBEsol, and then, with r²SCAN, the best at each charge that the defect held. A relaxation stops, often at its first step in the second functional, once it is predicted to gain under 4 meV more in the first or 8 meV in the second, and that gain is counted. One that runs out of steps may have up to 50 meV left. The size correction (after Kumagai and Oba) uses a static permittivity of 8.5 to 9.1 by axis.", "The remaining notes are on the crystal's structure and ground state.", "The gap in r²SCAN is typically 20 to 30% too narrow, by our tests."], "caution": "Some of these results are doubtful; see the notes after them.", "structure": {"cell": {"a": 6.443, "b": 7.657, "c": 6.196}, "sites": [["Cd", "4a", 0.0892, 0.1223, 0], ["Be", "4a", 0.0707, 0.6257, 0.0008], ["S", "4a", 0.0502, 0.596, 0.6592], ["S", "4a", 0.1111, 0.1543, 0.5927]], "relaxed_in": "r²SCAN", "starting_structure": "a calculated one from the Alexandria database"}, "values": {"host_band_gap_eV": 3.6, "stable_charges": [2, 1, 0, -1], "transition_levels": [{"charges": "+2/+1", "above_valence_band_eV": 2.33, "below_conduction_band_eV": 1.27}, {"charges": "+1/0", "above_valence_band_eV": 2.9, "below_conduction_band_eV": 0.7}, {"charges": "0/-1", "above_valence_band_eV": 3.26, "below_conduction_band_eV": 0.34}], "formation_energy_with_fermi_level_at_valence_band_top_eV": {"+2": -1.17, "+1": 1.16, "0": 4.05, "-1": 7.31, "-2": 10.91}, "formation_energy_with_fermi_level_in_mid_gap_eV": 2.43, "growth_for_these_energies": {"favours_the_defect": "most", "chemical_potentials_from_elements_at_0_K_eV": {"Be": -0.82}, "in_equilibrium_with": ["the phases into which the crystal would decompose, in its place", "elemental Cd", "solid BeS from the Materials Project", "solid CdS from the Materials Project"]}, "opposite_growth": {"chemical_potentials_from_elements_at_0_K_eV": {"Be": -2.44}, "in_equilibrium_with": ["the phases into which the crystal would decompose, in its place", "elemental S", "solid BeS from the Materials Project"], "adds_to_formation_energy_eV": 1.62}, "unpaired_electrons": {"+2": 0, "+1": 1, "0": 0, "-1": 1}, "capture_of_a_carrier": {"charge_before": 1, "captures": "hole", "zero_phonon_line_eV": 2.33, "relaxation_energy_eV": 0.84, "mean_phonon_energy_meV": 43, "huang_rhys_factor": 19.5, "classical_barrier_to_nonradiative_capture_eV": 0.66, "emission_peak_if_radiative_eV": 1.49, "emission_width_at_300_K_eV": 0.54}}, "ground_state": {"method": "r²SCAN", "program": "our DFT code", "energy_above_hull_meV_per_atom": 31, "magnetic_order": "none"}, "notes_on_the_results": {"notes": ["Aligned by the mean electrostatic potential, HSE06's valence-band top lies 0.41 eV below r²SCAN's, and its conduction-band bottom 0.13 eV above r²SCAN's, whose gap is 3.05 eV with the supercell's settings. Unless it is said below, a deep level stays put while those edges move, so its depth changes by that edge's shift.", "At a charge of +2, it has 3 S at 2.01 Å and 1 Be at 2.40 Å. At a charge of +1, with one unpaired electron and 67% of the atoms' spin on one Cd, one Be and one S, it has 3 S at 2.09 Å, 1 Cd at 2.37 Å and 1 Be at 2.53 Å. At a charge of 0, it has 2 S at 1.95 to 2.07 Å, 1 Cd at 2.27 Å and 1 Be at 2.34 Å, and one S atom has moved 0.8 Å away from it. At a charge of −1, with one unpaired electron and 60% of the atoms' spin on one Be and two Cd, it has 2 S at 1.97 to 2.12 Å, 2 Cd at 2.32 to 2.35 Å and 1 Be at 2.32 Å, and one S atom has moved 1.1 Å away from it.", "At a charge of −2 it or the atoms near it can rearrange, but the best such structure that was found misses being stable by 0.00 eV where it comes nearest: it has 2 S at 2.02 to 2.18 Å, 1 Be at 2.30 Å and 2 Cd at 2.32 to 2.35 Å, and one S atom has moved 1.1 Å away from it.", "These energies put the crystal 31 meV per atom above its competing phases of other formulas, so it is taken as level with them, which narrows the chemical potentials' range or fixes them. From its element at 0 K, whatever else that would form, it costs 0.82 eV less.", "At a charge of +1 the defect can capture a hole from the valence-band top, which frees 2.33 eV. The atoms then move, by 4.0 amu^½ Å in mass-weighted distance, and give 0.84 eV to phonons, so the emission peaks at 1.49 eV. Of that relaxation, 0.15 eV is the correction for the cell's size, mostly for the ions' polarisation beyond it. The motion and its forces are only those within the cell. By the forces that set off that motion, the phonons' mean energy is 43 meV, and so the Huang–Rhys factor is 20. That makes the band 0.45 eV wide at half its height in the cold, and 0.54 eV at 300 K. The two states' parabolas cross 0.66 eV up, which is the classical barrier to capture without light. Any error in HSE06's gap passes into these energies. Stiff modes rule the phonons' mean energy, so the Huang–Rhys factor is a lower bound. In our tests in GaN, this method's emission peaks were 0.15 to 0.9 eV too low.", "At a charge of −1 the defect has more electrons than its kind usually holds. The extra electrons may be trapped on the host's atoms beside it, and no run shows whether they would be lower if trapped far away.", "With the Fermi level at the valence-band top, the formation energy is 15.65 eV at a charge of −3 and 19.63 eV at −4. By these runs those charges are never stable, and in a larger cell the defect may not keep them.", "With the Fermi level less than 0.58 eV above the valence-band top its energy is below zero, so it would form until it had pushed the Fermi level back.", "Each charge's spin was chosen at a k-point that splits degenerate levels, and in PBEsol unless another came close there, so a higher one may be the true one. Only its likeliest places were calculated, so a lower one may have been missed. Only the nearest neighbours are listed, so longer bonds may be left out. HSE06 often makes so wide a gap too narrow, by a few tenths of an eV or, in the widest, by over 2 eV, so levels may lie further from one edge or both than is given, and one just inside the true gap may be missed. The edges' error also passes into the formation energies of charged states, and of those with a shallow or localised carrier."], "on_the_method": {"known_error": "This sort of defect wasn't checked systematically, but donors' levels deeper than 0.1 eV were 0.4 eV from measured ones on average, and anion vacancies' 0.6 eV; formation energies were 0.5 eV off for Schottky and Frenkel pairs, nearly all in halides, and a like calculation of neutral oxygen vacancies was 0.8 eV off."}}, "run_times": {"this_property": ["Our DFT code, r²SCAN single point (16 atoms, 36 k-points): 12 s on 4 vCPUs (AMD EPYC).", "Our DFT code, HSE06 single point (16 atoms, 3×3×3 k-mesh): 41 s on 16 vCPUs (AMD EPYC).", "Our DFT code, r²SCAN single point with band energies (16 atoms, 64 k-points, bands at 4 k-points): 17 s on 4 vCPUs (AMD EPYC).", "Our DFT code, r²SCAN DFPT Γ-point phonons, permittivity and Born charges with their ground state (16 atoms, 36 k-points, further k-points of its own for the field's response): 2.8 min on 4 vCPUs (Intel Xeon 6975P-C).", "pydefect, finite-size charge corrections, 21 runs: 2 to 3 s each on 4 vCPUs, summing to 46 s.", "Its runs, timed or not, include those on the perfect crystal, and any on an element, but not those behind its hull of competing phases."]}}